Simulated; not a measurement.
{"formula": "Ca2As2Te", "space_group": "I4/mmm", "property": "optical response and colour of a metal", "method": {"name": "r²SCAN+rVV10", "program": "dft", "known_error": "In our tests on 21 metals, its reflectance near 633 nm missed the measured one by 4 percentage points in the median, but by 19 to 28 in copper, TiN and AuAl₂, and in an earlier test by 38 in VN."}, "notes": ["The spectrum is that of independent particles, without local fields or spin–orbit coupling. The free electrons' damping isn't calculated, but taken as 0.1 eV. The transitions between bands are smeared by 0.1 eV, and their lifetimes, which would smooth peaks and dips, are left out.", "The lowest plasmon is taken as the first energy at which ε₁ rises through zero with an ε₂ under 2, or under 5 if that zero is sharp. The strongest peak of energy loss can lie far higher. Over 8 eV ε₁ often grazes zero, so the plasmon can be many eV wide, and another zero could have counted. Its energy hasn't been tested against measurement."], "values": {"unscreened_plasma_energy_of_free_electrons_eV": 5.87, "least_unscreened_plasma_energy_over_polarisations_eV": 0.16, "polarisation_of_plasmon_and_onset": "across c", "lowest_plasmon_eV": 14.88, "interband_onset_eV": null, "reflectance_percent": {"450 nm": 24, "550 nm": 62, "633 nm": 67, "650 nm": 67}, "permittivity_at_633_nm": {"ε1": -3.2, "ε2": 1.5}, "dip_in_reflectance": {"wavelength_nm": 410, "reflectance_percent": 20}, "interband_ε2": {"0.5 eV": 2.0, "0.75 eV": 12, "1 eV": 8.4, "1.25 eV": 4.4, "1.5 eV": 2.2, "2 eV": 0.97, "3 eV": 2.7, "5 eV": 11}, "plasmonic_quality_−ε1/ε2_at_633_nm": 2.2, "colour_CIELAB": {"L*": 82, "a*": -5, "b*": 40, "C*": 40}, "sunlight_absorbed_by_an_opaque_piece_percent": 41, "daylight_through_a_10_nm_film_percent": 63, "width_of_hyperbolic_range_eV": 2.2, "absorption_of_a_small_sphere_in_water_um2_per_um3": {"400 to 700 nm": 34, "700 to 1350 nm": 1.4}, "mean_interband_ε2_from_800_to_2500_nm": 6.7}, "structure": {"cell": {"a": 3.936, "c": 16.334}, "sites": [["Ca", "4e", 0, 0, 0.3914], ["As", "4d", 0, 0.5, 0.25], ["Te", "2a", 0, 0, 0]], "relaxed_in": "r²SCAN+rVV10", "starting_structure": "a calculated one from the Alexandria database"}, "ground_state": {"method": "r²SCAN+rVV10", "program": "dft", "energy_above_hull_meV_per_atom": 110, "magnetic_order": "none"}, "notes_on_the_results": {"notes": ["A reflectance is a flat surface's at normal incidence, and the colour is that of its mirror reflection in daylight. They and ε are means over polarisations. The film is free-standing, and the sunlight is AM1.5G. The sphere is far smaller than the wavelength, and a value for a range is a mean over photon energy. The dip is the lowest clear local minimum from 390 to 750 nm, and its place is only rough.", "The crystal is so anisotropic that the film is calculated from the whole tensor of ε, and not from its mean. The film's value is the daylight that passes through flat grains which are much wider than the wavelength, averaged over all their orientations, for unpolarised light that falls face on. A single crystal 10 nm thick would pass 47 to 76%, depending on its orientation. A film whose grains are far smaller than its thickness would pass 59%, by Bruggeman's effective medium. We haven't tested either model of the grains against a measured film, and grains of a size between them can give a value outside both.", "The free electrons' plasma energy is 5.87 eV (7.2 across c and 0.2 along c). The plasmon is given for light polarised across c, where the crystal conducts best. That polarisation's ε₁ first rises through zero at 2.72 eV, but with an ε₂ of 2.4 that is too damped to count as a plasmon. With such a loss a zero counts only if its width is under a fifth of its energy, and this one's width is 0.93 eV. The lowest zero that is sharp, or has little loss, is the plasmon at 14.88 eV.", "Up to 8 eV, the mean ε₂ of the transitions between bands has local peaks of 12 at 0.8 eV and 11 at 5.1 eV. For light polarised across c, the ε₂ of the transitions between bands is already over 1 at 0.3 eV, the lowest energy that is looked at, so no onset is given. A clear window, in which it stays under 1 just above the plasmon, is looked for only where the plasmon lies under 5 eV.", "At 633 nm, by axis, ε is −9.4 + 2.0i across c and 9.0 + 0.36i along c. Depending on the polarisation, it reflects 88% across c and 25% along c, a contrast of 63 points.", "Between 0.5 and 5 eV, a small sphere of it in water absorbs with its most prominent peak at 2.34 eV, where its cross-section for each volume is 113 μm² per μm³ and ε is −3.6 + 1.5i for the polarisation that absorbs most. The sphere's plasmon needs ε₁ near −3.5 and a small ε₂.", "From 0.3 eV, the lowest energy that is looked at, to 2.50 eV the crystal is hyperbolic: ε₁ is negative for one polarisation and positive for another, and in both larger in size than ε₂. The loss matters least at 1.76 eV, where ε is −13 + 2.8i across c and 8.6 + 0.36i along c. Its upper end is set by the negative ε₁, and just beyond it ε is −1.6 + 1.7i across c."]}, "run_times": {"this_property": ["r²SCAN+rVV10 single point with independent-particle optics (5 atoms, 512 k-points, 81 bands, k·p interpolation between the k-points): 1.8 min on 4 vCPUs (Intel Xeon)."]}}